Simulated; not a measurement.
{"series": "Interstitial Ag at the 90° Shockley partial (double period) in diamond-cubic elements", "what_changes": "the host", "about": "These values are gathered from the members' own records, and the series may have further members that aren't given here. A pair of members is compared in the methods that have both. The methods disagree on it if two put it in opposite orders, each by more than any stated margin, and it's otherwise too close to tell if one is within that margin. Signs are counted likewise. A percentage is null where the mean size is within the margin. Agreement between methods doesn't show that they're right.", "quantities": [{"quantity": "the binding energy at the best place found, with the Fermi level at mid-gap unless a note says otherwise, in eV (positive for attraction)", "methods_and_checks": ["Plane-wave PAW DFT, on periodic arrays of dislocations 1 to 4 nm apart. r²SCAN relaxed the structures, and the other methods are single points. This kind of calculation missed its small check against measurements. In Si, r²SCAN binds neutral O 44% and neutral B 90% more strongly than measured, and neutral Au 53% more weakly, though measurements average over sites. A weaker check of sites, mostly against images of nitride alloys, passed with 9 of 10: in eight cases in GaN, AlN and diamond (four from one experiment) r²SCAN puts the solute on the observed side of the core, as its size alone would, and in GaN it picks the dislocation that gathers more Al, but not the one that gathers more Mg. Binding energies in other hosts, and the charge levels, are unchecked."], "members": [{"member": "Si", "note": "Its charge is +1 at the core and +1 in the perfect crystal.", "r²SCAN": 1.01, "HSE06": 1.0, "dielectric-dependent r²SCAN hybrid": 1.01}, {"member": "Ge", "note": "Its charge is +1 at the core and +1 in the perfect crystal. Its record lists doubts.", "r²SCAN": 0.96, "HSE06": 0.91, "dielectric-dependent r²SCAN hybrid": 0.96}], "agreement": {"margin": 0.03, "all methods": {"on_each_member's_sign": {"agree": 2, "disagree": 0}, "on_each_pair's_order": {"agree": 1, "disagree": 0}}, "HSE06 against r²SCAN": {"on_each_member's_sign": {"agree": 2, "disagree": 0}, "on_each_pair's_order": {"agree": 1, "disagree": 0}, "mean_difference": -0.03, "mean_absolute_difference_as_percent_of_the_mean_size": 3.0, "mean_absolute_difference_in_changes_between_members_as_percent_of_their_mean_size": 80.0}, "dielectric-dependent r²SCAN hybrid against r²SCAN": {"on_each_member's_sign": {"agree": 2, "disagree": 0}, "on_each_pair's_order": {"agree": 1, "disagree": 0}, "mean_difference": 0.0, "mean_absolute_difference_as_percent_of_the_mean_size": 0.0, "mean_absolute_difference_in_changes_between_members_as_percent_of_their_mean_size": 0.0}}}]}